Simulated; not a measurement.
{"formula": "Fr4CmO4", "space_group": "C2/m", "property": "refractive index and optical absorption", "method": {"name": "r²SCAN+rVV10 by independent particles, moved to HSE06's gap, without excitons, local fields, phonons or spin–orbit coupling", "program": "dft", "known_error": "We have no test on magnets, and in our tests on 54 other crystals with direct gaps over 1.2 eV, it missed the refractive index measured below the gap by 3% on average."}, "notes": ["The onsets share the error of HSE06's gap. We have no test on such magnets, and in our tests on four magnetic dioxides of actinides HSE06 missed the measured gap by 0.3 eV on average.", "The remaining notes are on the crystal's structure and ground state.", "Nearly all the compounds of Cm and Fr from which the hull is built are copies of like elements' compounds, so a missing competing phase is likelier than usual.", "r²SCAN+rVV10 can choose the wrong magnetic order, or give one to a crystal that really has none."], "caution": "Some of these results are doubtful; see the notes after them.", "values": {"refractive_index_at_long_wavelengths": 2.07, "electronic_permittivity": 4.29, "refractive_index_at_589_nm": 2.14, "refractive_index_at_589_nm_by_polarisation": {"at 30° from a": 1.95, "at 25° from b": 2.05, "at 51° from c": 2.38}, "birefringence_at_long_wavelengths": 0.299, "birefringence_at_589_nm": 0.43, "abbe_number": null, "onset_of_direct_absorption_at_1_per_μm_eV": 1.93, "onset_above_band_gap_eV": 0.11, "onset_of_direct_absorption_at_10_per_μm_eV": 2.9, "direct_absorption_at_589_nm_per_μm": 0.27, "efficiency_of_an_ideal_solar_cell_0.5_μm_thick_by_direct_absorption_percent": 14.5}, "structure": {"cell": {"a": 14.033, "b": 3.825, "c": 10.273, "beta": 122.53}, "sites": [["Fr", "4i", 0.2069, 0, 0.8081], ["Fr", "4i", 0.4065, 0, 0.6194], ["Cm", "2a", 0, 0, 0], ["O", "4i", 0.1434, 0, 0.2249], ["O", "4i", 0.4273, 0, 0.0682]], "relaxed_in": "r²SCAN+rVV10", "starting_structure": "a guess, made by putting other elements into another crystal's structure, with its cell estimated from like compounds, by learned potentials and a fit to DFT's volumes"}, "ground_state": {"method": "r²SCAN+rVV10", "program": "dft", "energy_above_hull_meV_per_atom": 0, "magnetic_order": "antiferromagnetic"}, "notes_on_the_results": {"notes": ["Every transition is moved up by 1.12 eV, which makes the least direct gap 1.93 eV, as in HSE06. The band gap in HSE06 is 1.82 eV, and without phonons nothing is absorbed between the two.", "The transition across r²SCAN+rVV10's least direct gap is forbidden or nearly so: its Kane energy 2|p|²/m is under 0.01 eV. The first transition at that point whose mean Kane energy is 1 eV or more lies 3.06 eV higher.", "Some polarisation reaches 1 per μm at 1.93 eV, but from 2.23 to 2.43 eV none does, and only at 2.81 eV do they all. The first polarisation lies at 61° from c and the last at 6° from b, 57° apart. In between, the strongest absorption falls back to 0.11 per μm, at 2.14 eV.", "Up to 9 eV, the mean ε₂, smoothed by 0.1 eV, has peaks of 0.70 at 2.6 eV, 1.8 at 3.0 eV, 2.3 at 4.5 eV and 6.8 at 5.0 eV.", "Light of 589 nm lies above the direct gap, so the index there is the real part of a complex one, which we haven't tested and which can change fast with the wavelength. The mean index rises by 0.1733 from 656 to 486 nm, for an Abbe number of 6.6, which doesn't count, since the crystal absorbs at or near those wavelengths.", "Sunlight (AM1.5G) offers 19.1 mA/cm² above the band gap of 1.82 eV, of which a film 500 nm thick on a mirror, with no reflection at its front, absorbs 10.5 by direct transitions. With only the radiative loss of a perfect absorber with that gap, a film's efficiency would be 14.5%. That is as uncertain as the absorption near the edge.", "The shift exceeds the gap that it corrects, so the strength of the absorption near the edge is uncertain. Where that absorption is strong, the index is uncertain too, even at long wavelengths. In a magnet one shift for all transitions is crude, and those within an ion's own shell, which colour many such crystals, are missing. If p, d or f levels of Cm form a band edge, spin–orbit coupling mixes them, which can brighten a weak or forbidden transition, though not one that parity forbids, and can shrink the spread between polarisations. r²SCAN+rVV10 misplaces the f levels of Cm, so the transitions from or to them are unreliable.", "A weaker band lies below the main absorption, and the onset at 1 per μm may be either's.", "The remaining notes are on the crystal's structure and ground state.", "At its size, the gap in r²SCAN+rVV10 is typically 20 to 40% too narrow, by our tests, and can be under half the real one."]}, "run_times": {"this_property": ["HSE06 single point with band energies (18 atoms, 8 k-points, bands at 5 k-points, spin-polarised): 13 min on 32 vCPUs (Intel Xeon).", "r²SCAN+rVV10 single point with independent-particle optics, 2 runs (18 atoms, 90 k-points, spin-polarised): 1.9 min (1 k-point for the optics, 52 empty bands) and 62 min (108 empty bands, k·p interpolation between the k-points) on 16 vCPUs (Intel Xeon).", "Together these used 24 vCPU-hours."]}}